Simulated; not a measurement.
{"formula": "TmOI", "space_group": "P4/nmm", "property": "effective masses", "method": {"name": "r²SCAN+rVV10 without spin–orbit coupling or phonons, as the bare bands' conductivity masses, averaged over each edge's carriers at 300 K", "program": "Our DFT code and BoltzTraP2 26.3.1", "known_error": "We have no test with 4f electrons in the core, and in our tests against HSE06 with spin–orbit coupling, r²SCAN's mean masses were 8% off for the electrons of 12 semiconductors and 13% off for the holes of nine, which were mostly too light."}, "notes": ["A carrier's mass is the harmonic mean over directions.", "The distance to the next band is the least at one k-point, among the states within 0.1 eV of the edge.", "Spin–orbit coupling on its heavy atoms can change the masses markedly.", "Real 4f levels, which are left out, can lie within the gap, and then take the place of a band edge.", "Coordinates of k are in the reciprocal axes of the conventional cell.", "The remaining notes are on the crystal's structure and ground state.", "Tm is calculated as trivalent, with its 4f electrons held in the core, so their moment and levels are left out. Its PAW file is pslibrary's, regenerated with an added f projector that was set by agreement with VASP.", "The gap in r²SCAN+rVV10 is usually too narrow, but the 4f levels that are left out, above all Pr's and Tb's, can really lie inside a wide gap, and make the real one narrower still.", "With spin–orbit coupling a gap in r²SCAN+rVV10 is usually too narrow, so it needn't be nearer the real one than the gap without.", "The ground state's values with spin–orbit coupling are our DFT code's without it, plus the changes that VASP finds in r²SCAN, since our DFT code can't add it with our PAW files that hold 4f electrons in the core."], "caution": "The crystal's structure or ground state is in some doubt; see the notes after the results.", "values": {"electron_mass_mₑ": 2.0, "electron_masses_by_direction_mₑ": {"in the ab plane": 2.0, "along c": 2.0}, "electron_density_of_states_mass_mₑ": 4.3, "effective_density_of_conduction_states_at_300_K_per_cm3": 2.3e+20, "conduction_bottom_at": "near k = (0.45, 0.45, 0)", "distance_to_the_next_conduction_band_eV": 0.0, "hole_mass_mₑ": 0.65, "hole_masses_by_direction_mₑ": {"in the ab plane": 0.46, "along c": 3.6}, "hole_density_of_states_mass_mₑ": 3.5, "effective_density_of_valence_states_at_300_K_per_cm3": 1.7e+20, "valence_top_at": "near k = (0.37, 0, 0)", "distance_to_the_next_valence_band_eV": 0.0}, "structure": {"origin_choice": 2, "cell": {"a": 3.85, "c": 9.156}, "sites": [["Tm", "2c", 0.25, 0.25, 0.1155], ["O", "2a", 0.75, 0.25, 0], ["I", "2c", 0.25, 0.25, 0.6786]], "relaxed_in": "r²SCAN+rVV10", "starting_structure": "a measured one from the Crystallography Open Database"}, "ground_state": {"method": "r²SCAN+rVV10", "program": "our DFT code", "energy_above_hull_meV_per_atom": 0, "magnetic_order_without_4f_moments": "none"}, "notes_on_the_results": {"notes": ["The conduction band comes within 0.02 eV of its bottom at M too.", "The remaining notes are on the crystal's structure and ground state.", "Learned potentials relaxed some other structures of this formula and put them higher, and DFT didn't calculate them, so one may still be lower.", "The ground state's band edges weren't searched for again with spin–orbit coupling, so its gap with that may be too wide."]}, "run_times": {"this_property": ["Our DFT code, r²SCAN+rVV10 single point with band energies, 2 runs (6 atoms, 72 k-points): 5 s (bands at 2 k-points) and 7 s (bands at 50 k-points) on 4 vCPUs (AMD EPYC).", "Our DFT code, r²SCAN+rVV10 single point with band energies, 5 runs (6 atoms, 72 k-points): from 5 s (bands at 214 k-points) to 9 s (bands at 320 k-points) on 16 vCPUs (AMD EPYC), summing to 35 s.", "BoltzTraP2, band interpolation and Boltzmann transport (6 atoms, 6 bands, 733 irreducible k-points): 22 s on 4 vCPUs (Intel Xeon).", "Together these used 12 vCPU-minutes."]}}